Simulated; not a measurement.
{"formula": "Na6SrCl8", "space_group": "Fm-3m", "property": "refractive index and optical absorption", "method": {"name": "r²SCAN+rVV10 by independent particles, moved to HSE06's gap, without excitons, local fields, phonons or spin–orbit coupling", "program": "dft", "known_error": "In our tests on 54 crystals with direct gaps over 1.2 eV, it missed the refractive index measured below the gap by 3% on average, while Abbe numbers were about a quarter too high, and absorption near the edge was often only half the measured."}, "notes": ["The onsets rest on HSE06's gap, which is too narrow in such halides, and leave out excitons, which lower a real edge and so take back part of that error. In our tests on five, that gap lay from 1.5 eV under the measured edge of absorption to 0.3 above it.", "The remaining notes are on the crystal's structure and ground state.", "The gap of a halide in r²SCAN+rVV10 is typically 25 to 35% too narrow, by our tests."], "structure": {"cell": {"a": 11.272}, "sites": [["Na", "24d", 0, 0.25, 0.25], ["Sr", "4a", 0, 0, 0], ["Cl", "8c", 0.25, 0.25, 0.25], ["Cl", "24e", 0.2511, 0, 0]], "relaxed_in": "r²SCAN+rVV10", "starting_structure": "a calculated one from the Alexandria database"}, "values": {"refractive_index_at_long_wavelengths": 1.6, "electronic_permittivity": 2.57, "refractive_index_at_589_nm": 1.62, "abbe_number": 48, "onset_of_direct_absorption_at_1_per_μm_eV": 6.6, "onset_above_band_gap_eV": 0.01, "onset_of_direct_absorption_at_10_per_μm_eV": 7.31, "direct_absorption_at_589_nm_per_μm": 0, "efficiency_of_an_ideal_solar_cell_0.5_μm_thick_by_direct_absorption_percent": 0.0}, "ground_state": {"method": "r²SCAN+rVV10", "program": "dft", "energy_above_hull_meV_per_atom": 44, "magnetic_order": "none"}, "notes_on_the_results": {"notes": ["Every transition is moved up by 0.68 eV, which makes the least direct gap 6.59 eV, as in HSE06. That is also its band gap.", "The transition across r²SCAN+rVV10's least direct gap, at Γ, is allowed: its Kane energy 2|p|²/m is 8.25 eV, as a mean over polarisations. That is summed over the 3 transitions within about 0.03 eV of the lowest.", "Up to 14 eV, the mean ε₂, smoothed by 0.1 eV, has peaks of 3.9 at 8.8 eV, 3.8 at 9.8 eV, 4.6 at 11.3 eV and 4.1 at 12.6 eV."]}, "run_times": {"this_property": ["HSE06 single point with band energies (15 atoms, 16 k-points, bands at 2 k-points): 15 s on 16 vCPUs (Intel Xeon).", "r²SCAN+rVV10 single point with independent-particle optics (15 atoms, 4×4×4 k-mesh, 137 bands, k·p interpolation between the k-points): 33 s on 4 vCPUs (Intel Xeon).", "r²SCAN+rVV10 single point with independent-particle optics (15 atoms, 4×4×4 k-mesh, 1 k-point for the optics, 48 empty bands): 22 s on 4 vCPUs (Intel Xeon).", "Together these used 7.7 vCPU-minutes."]}}